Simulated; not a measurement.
{"formula": "C10H30N4NiO6", "space_group": "P-1", "property": "Bader charges", "method": {"name": "r²SCAN+rVV10, with Bader's analysis of the density", "program": "our DFT code", "known_error": "In our tests on over 100 crystals, our DFT code's and VASP's mean charges of an element differed by 0.01 e in the median, and by about 0.3 e at most, in perchlorates, where our DFT code's match a calculation with all the electrons."}, "notes": ["Sites are numbered by element in the order of the structure's list, and are given only where an element's atoms differ by 0.05 e or more.", "A Bader charge is not an oxidation state: in a salt it's usually smaller, and in an alloy it also counts how the atoms share the space.", "Our own script averages the atoms' charges, and gives any maximum of the density on a bond between two like atoms of a non-metal or metalloid to those atoms.", "The remaining notes are on the crystal's structure and ground state.", "Without a U, the gap in r²SCAN+rVV10 of a compound with moments on an open d shell can be several times too narrow.", "r²SCAN+rVV10 can choose the wrong magnetic order, or give one to a crystal that really has none."], "caution": "The crystal's structure or ground state is in some doubt; see the notes after the results.", "structure": {"cell": {"a": 6.469, "b": 7.522, "c": 8.707, "alpha": 73.86, "beta": 82.07, "gamma": 77.2}, "sites": [["N", "2i", 0.1551, 0.2118, 0.8521], ["N", "2i", 0.2224, 0.9319, 0.1728], ["H", "2i", -0.0022, 0.3309, 0.1577], ["H", "2i", 0.0152, 0.2908, 0.4732], ["H", "2i", 0.0384, 0.0317, 0.3572], ["H", "2i", 0.0639, 0.3382, 0.8647], ["H", "2i", 0.1195, 0.6111, 0.3709], ["H", "2i", 0.2332, 0.3535, 0.1372], ["H", "2i", 0.2729, 0.8706, 0.4197], ["H", "2i", 0.2773, 0.3354, 0.6167], ["H", "2i", 0.2879, 0.0897, 0.6628], ["H", "2i", 0.2963, 0.201, 0.8962], ["H", "2i", 0.3159, 0.0312, 0.1457], ["H", "2i", 0.3195, 0.8136, 0.1509], ["H", "2i", 0.2994, 0.6218, 0.6733], ["H", "2i", 0.4363, 0.3336, 0.3438], ["H", "2i", 0.4914, 0.4724, 0.804], ["Ni", "1a", 0, 0, 0], ["C", "2i", 0.0196, 0.7396, 0.3964], ["C", "2i", 0.1417, 0.9003, 0.3429], ["C", "2i", 0.1896, 0.2228, 0.6792], ["C", "2i", 0.3681, 0.7352, 0.8598], ["C", "2i", 0.4327, 0.6179, 0.7388], ["O", "2i", 0.0928, 0.4004, 0.1853], ["O", "2i", 0.1715, 0.7977, 0.8845], ["O", "2i", 0.4883, 0.2367, 0.0708]], "relaxed_in": "r²SCAN+rVV10", "starting_structure": "a measured one from the Crystallography Open Database"}, "values": {"mean_charges_e": {"N": -1.13, "H": 0.21, "Ni": 1.24, "C": 0.47, "O": -1.28}, "charges_of_unlike_sites_e": {"H1": 0.62, "H2": 0.05, "H3": 0.03, "H4": 0.45, "H5": 0.02, "H6": 0.61, "H7": -0.01, "H8": -0.01, "H9": 0.01, "H10": 0.4, "H11": 0.42, "H12": 0.4, "H13": 0.03, "H14": 0.04, "H15": 0.05, "C1": 0.0, "C2": 0.35, "C3": 0.35, "C4": 1.72, "C5": -0.06}, "mean_basin_volumes_Å3": {"N": 12.1, "H": 5.1, "Ni": 9.2, "C": 7.9, "O": 16.1}}, "ground_state": {"method": "r²SCAN+rVV10", "program": "our DFT code", "energy_above_hull_meV_per_atom": 59, "magnetic_order": "ferromagnetic", "kind_of_order_is_decided_in_this_method": false}, "notes_on_the_results": {"notes": ["The basins leave out 2% of the cell, where the density is under 0.001 electrons per bohr³.", "The remaining notes are on the crystal's structure and ground state.", "Its volume ends 7% smaller than in the measured structure from which it began. The calculation leaves out thermal and zero-point expansion.", "The magnetic order is undecided, since the lowest states are too close to rank with confidence."]}, "run_times": {"this_property": ["Our DFT code, r²SCAN+rVV10 single point with Bader charges (51 atoms, 120 k-points, spin-polarised): 85 s on 16 vCPUs (AMD EPYC)."]}}